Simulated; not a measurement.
{"property": "adsorption energy", "adsorbate": "Zr(NMe2)4", "adsorbate_name": "tetrakis(dimethylamido)zirconium", "adsorbate_formula": "C8H24N4Zr", "surface": "bare hexagonal La₂O₃(0001)", "series": ["Adsorption of compounds of Zr on bare hexagonal La₂O₃(0001), changing the ligands", "Adsorption of the compounds M(NMe2)4 on bare hexagonal La₂O₃(0001), changing the central atom M", "Adsorption of Zr(NMe2)4 on bare oxides, changing the oxide"], "definition": "The energy of the slab with one adsorbate, less those of the relaxed clean slab and the free adsorbate, so that a negative one means binding. It has no zero-point, thermal or spin–orbit term.", "method": "Plane-wave PAW DFT, with a dipole correction and Gaussian smearing of 0.01 eV, extrapolated to none. r²SCAN+rVV10 relaxed the slabs at a cutoff of 570 eV with the Γ point. rev-vdW-DF2, RPBE-D3, HSE06-D3 and ωB97M-V are self-consistent single points on those structures, at 510 eV (570 for ωB97M-V). D3 is the dftd3 library's, with zero damping for RPBE and Becke–Johnson damping for HSE06. The free adsorbate is in a box, at Γ, relaxed from a conformer that the learned potential OrbMol chose. The DFT code's cutoffs are the middle of a smooth edge, and its single points have its search for lower electronic states. The slab's runs have no spin, and that with the adsorbate was tested for a magnetic state.", "slab": "The slab was cut from the bulk crystal, with 2 layers of five planes, of which the lowest is held. Its back is bare and relaxed. Its cell has 54 O and 36 La, and one adsorbate on one side, which is 0.83 per nm².", "search": "The learned potential PET-MAD with D3 and another learned potential proposed poses from 240 starts and 48 further moves. DFT took a few steps in 10 trials, and went on to relax 3. The search was for the whole molecule, and didn't look for its reactions, whose products may lie much lower. Starts were put in contact, so a barrier may lie between the gas and a structure here.", "known_errors": "Against 25 measured energies of small molecules on bare MgO, TiO₂ and ZnO, r²SCAN+rVV10 passed our check. It missed them by 0.12 eV on average (20% of their mean), always binding too strongly, and changes between like cases by 0.08 eV (23%). The other methods' errors in the energies were 9% in rev-vdW-DF2, 17% in RPBE-D3, 24% in HSE06-D3 and 19% in ωB97M-V. None of those adsorbates had Zr, so this case counts as unchecked. In 76 adsorptions of molecules on silicon and, less often, its oxide and nitride, mostly weak ones, the mean differences from our values corrected to CCSD(T) were 8% (0.05 eV) for r²SCAN+rVV10, 10% for rev-vdW-DF2, 12% for ωB97M-V, 15% for RPBE-D3 and 17% for HSE06-D3. In 70 random cases, two searches that were at least as thorough as this one differed by over 0.05 eV in five (by up to 1.2 eV, or about 50%), and in a sixth only one of them found a minimum with the molecule whole. So a lower structure is missed in a few per cent or more. In 25 cases, 1.3 to 2 times the area moved the energy by 0.02 eV on average (1%), and 0.19 at most. In 27 cases on nine crystalline faces, a slab half as thick again moved it by 0.01 eV on average (1%) and 0.08 at most, but on rutile TiO₂(110) the thickness moved it by up to 0.3 eV (12%).", "adsorption_energy_eV": {"r²SCAN+rVV10": -2.7, "rev-vdW-DF2": -2.2, "RPBE-D3": -2.13, "HSE06-D3": -3.15, "ωB97M-V": -2.84}, "agreement": "The 5 functionals agree on the sign. They span 1.02 eV, or 38% of r²SCAN+rVV10's value.", "log10_of_the_desorption_rate_per_s": {"about": "Only an estimate, which takes the binding energy for the barrier. Its prefactor of 1e16 per second is assumed, and could be off by two or three powers of ten. Each 0.1 eV of error in the energy is about another, and r²SCAN+rVV10 mostly binds too strongly, so the true rate is probably higher, and may lie outside the range. A reaction may come first.", "150 °C": {"r²SCAN+rVV10": -16, "range_over_the_functionals": [-22, -9]}, "300 °C": {"r²SCAN+rVV10": -8, "range_over_the_functionals": [-12, -3]}}, "in_r²SCAN+rVV10": {"geometry": {"about": "A bond here is a distance within 0.4 Å of the sum of two covalent radii, or 0.3 Å with H.", "binding": "Its Zr is bonded to 1 O of the surface; 3 of its N are each bonded to 1 La of the surface.", "bonds_to_the_surface": {"adsorbate Zr (which had bonds to 4 N) to surface O (which had bonds to 3 La)": {"ang": [2.13], "bond_index_ICOBI": [0.55]}, "adsorbate N (which had bonds to 2 C and 1 Zr) to surface La (which had bonds to 6 O)": {"ang": [2.74, 2.77, 2.87], "bond_index_ICOBI": [0.32, 0.29, 0.24]}}, "height_of_its_lowest_N_over_the_outermost_O_ang": 2.17, "its_most_changed_bonds_free_and_adsorbed_ang": {"Zr–N": [[2.058, 2.163], [2.059, 2.153], [2.058, 2.126], [2.058, 2.124]], "C–N": [[1.443, 1.462], [1.443, 1.46], [1.448, 1.461], [1.443, 1.455]]}, "largest_move_in_the_slab_but_for_H_ang": {"O": 0.26}, "shortest_distance_to_its_periodic_images_ang": 4.61}, "parts_of_the_energy_eV": {"straining_the_slab": 0.34, "straining_the_adsorbate": 1.05, "between_its_periodic_images_without_the_slab": -0.02, "joining_the_two_in_those_shapes": -4.07}, "rVV10's_term_within_the_whole_eV": -1.01, "bader_charges_e": {"net_on_the_adsorbate's_atoms": -0.05, "at_its_closest_bonds_before_and_after": {"adsorbate Zr (which had bonds to 4 N)": [2.36, 2.43], "surface O (which had bonds to 3 La)": [-1.38, -1.39], "adsorbate N (which had bonds to 2 C and 1 Zr)": [-1.26, -1.23], "surface La (which had bonds to 6 O)": [2.09, 2.08]}}, "dipole_of_the_free_adsorbate_debye": 0.03, "shift_of_the_vacuum_level_on_adsorption_eV": -0.08, "other_relaxed_structures": [{"binding": "3 of its N are each bonded to 1 La of the surface.", "closest_bonds": ["adsorbate N (which had bonds to 2 C and 1 Zr) to surface La (which had bonds to 6 O), 2.75 Å", "adsorbate N (which had bonds to 2 C and 1 Zr) to surface La (which had bonds to 6 O), 2.77 Å"], "energy_from_the_same_zero_eV": -1.89}], "structure": {"about": "In Å, from the slab's nearest atom, with z along the outward normal.", "cell_ang": [[11.786, 0.0, 0.0], [-5.893, 10.207, 0.0], [0.0, 0.0, 34.0]], "adsorbate": ["Zr 0.00 0.00 2.13", "C -0.80 -2.70 2.20", "N -1.55 -1.48 1.91", "C -2.81 -1.53 2.64", "H -0.68 -2.88 3.27", "H -1.29 -3.58 1.76", "H 0.21 -2.66 1.75", "H -3.40 -2.42 2.35", "H -3.42 -0.65 2.42", "H -2.65 -1.58 3.73", "C 2.70 0.68 2.25", "N 2.06 -0.60 1.94", "C 2.86 -1.69 2.47", "H 2.14 1.52 1.83", "H 2.79 0.84 3.34", "H 3.71 0.73 1.81", "H 2.36 -2.64 2.34", "H 3.09 -1.55 3.53", "H 3.83 -1.75 1.94", "C -2.02 2.02 2.23", "N -0.57 2.05 2.02", "C -0.01 3.30 2.50", "H -2.30 2.05 3.30", "H -2.46 1.11 1.80", "H -2.49 2.87 1.73", "H 1.07 3.31 2.39", "H -0.41 4.15 1.93", "H -0.26 3.49 3.56", "C -0.41 0.97 5.21", "N 0.05 -0.02 4.26", "C 0.60 -1.14 4.99", "H -0.82 1.84 4.70", "H -1.19 0.56 5.87", "H 0.41 1.31 5.86", "H 0.99 -1.92 4.33", "H 1.43 -0.83 5.65", "H -0.15 -1.62 5.65"], "nearest_atoms_of_the_slab": ["O 0.00 0.00 0.00", "O -2.02 3.46 -0.45", "O -2.01 -3.49 -0.48", "O 4.01 0.01 -0.46", "O 1.95 -3.41 -0.19", "O -3.94 0.00 -0.18", "O 1.96 3.39 -0.18", "La -2.00 -1.19 -0.78", "La 2.01 -1.13 -0.79", "La -0.04 2.30 -0.79", "La -3.98 2.24 -0.87", "La 0.03 -4.57 -0.87", "La 3.93 2.32 -0.87", "O 5.88 -3.41 -0.17", "La 5.95 -1.17 -0.87", "La -1.98 5.74 -0.88"]}}, "orbital_levels_from_the_vacuum_eV": {"about": "A thin slab's edges differ from a thick crystal's, and may be those of either face. An empty level within 1.2 eV of the vacuum is left out.", "r²SCAN+rVV10": {"clean_slab_over_the_whole_zone": {"highest_filled": -5.74, "lowest_empty": -1.34}, "free_adsorbate": {"highest_filled": -4.71}, "clean_slab_on_the_mesh": {"highest_filled": -5.81, "lowest_empty": -1.34}, "with_the_adsorbate_on_the_mesh": {"highest_filled": -4.57, "lowest_empty": -1.27, "shares_of_those_on_the_adsorbate": [0.98, 0.02]}}, "HSE06": {"clean_slab_over_the_whole_zone": {"highest_filled": -6.36}, "free_adsorbate": {"highest_filled": -5.35}, "clean_slab_on_the_mesh": {"highest_filled": -6.44}, "with_the_adsorbate_on_the_mesh": {"highest_filled": -5.15, "shares_of_those_on_the_adsorbate": [0.98]}}}, "runs_below": "They are those on the slab with its adsorbate, and any that ran out of memory. The references' had like inputs, and are left out with their warnings. The first steps were stopped after six on purpose, which the DFT code can call a failure.", "run_times": ["run in the DFT code that needed more memory, 4 runs: 66 to 761 s each on 8 vCPUs (AMD EPYC, Intel Xeon).", "relaxations with a learned potential, and not DFT (127 atoms): 55 s on one shared H100.", "search for poses with the learned potential PET-MAD-S 1.6.0 and D3 (127 atoms): 2,156 s on 16 vCPUs (AMD EPYC).", "r²SCAN+rVV10 first steps from several poses in the DFT code, 3 runs (127 atoms): 570 to 928 s each on 8 vCPUs (AMD EPYC, Intel Xeon).", "r²SCAN+rVV10 relaxation, 3 runs (127 atoms): 360 to 605 s each on 8 vCPUs (AMD EPYC, Intel Xeon).", "r²SCAN+rVV10 single point, 2 runs (127 atoms): 162 to 258 s each on 16 vCPUs (Intel Xeon).", "rev-vdW-DF2 and RPBE single points (127 atoms): 65 s on 8 vCPUs (AMD EPYC).", "HSE06 single point (127 atoms): 466 s on 8 vCPUs (AMD EPYC).", "ωB97M-V single point (127 atoms): 1,252 s on 16 vCPUs (Intel Xeon)."]}